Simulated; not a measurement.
{"formula": "Ti2SnO6", "space_group": "P-31m", "property": "elastic stiffness", "method": {"name": "r²SCAN, from the stresses under strains of about 1% with the atoms relaxed, at 0 K", "program": "dft", "known_error": "In our tests of r²SCAN on semiconductors and insulators without moments, the bulk modulus was typically 6% from the measured one (167 crystals), and the shear modulus 4%, mostly too high (57)."}, "notes": ["The constants are the independent ones, in Voigt's notation, with x along a and y in the plane of a and b.", "The first three moduli are a polycrystal's, as Hill's means of Reuss's and Voigt's bounds, and they give the sound speeds and the Debye temperature. The hydrostatic bulk modulus is a single crystal's, in the limit of zero pressure. The minimum conductivity is Cahill's estimate of what vibrations alone would carry in the same solid fully disordered, at high temperature, and isn't the crystal's.", "An elastically stable crystal can still have unstable vibrations.", "The values leave out spin–orbit coupling.", "The remaining notes are on the crystal's structure and ground state.", "The gap in r²SCAN is typically 20 to 30% too narrow, by our tests."], "values": {"bulk_modulus_GPa": 222, "shear_modulus_GPa": 119, "young_modulus_GPa": 303, "poisson_ratio": 0.27, "elastically_stable": true, "elastic_constants_GPa": {"C11": 405, "C12": 158, "C13": 150, "C33": 295, "C44": 132, "C15": -5.6}, "density_g_per_cm3": 5.33, "hydrostatic_bulk_modulus_GPa": 219, "bulk_modulus_bounds_GPa": [219, 225], "shear_modulus_bounds_GPa": [118, 121], "universal_anisotropy_index": 0.16, "bulk_over_shear_modulus": 1.86, "young_moduli_along_x_y_z_GPa": [308, 308, 215], "linear_compressibilities_along_x_y_z_per_TPa": [1.2, 1.2, 2.16], "longitudinal_sound_speed_km_per_s": 8.45, "transverse_sound_speed_km_per_s": 4.73, "mean_sound_speed_km_per_s": 5.26, "debye_temperature_K": 710, "minimum_lattice_thermal_conductivity_W_per_m_K": 2.0}, "structure": {"cell": {"a": 5.012, "c": 4.449}, "sites": [["Ti", "2c", "1/3", "2/3", 0], ["Sn", "1b", 0, 0, 0.5], ["O", "6k", 0.3435, 0, 0.2356]], "relaxed_in": "r²SCAN", "starting_structure": "a calculated one from the Alexandria database"}, "ground_state": {"method": "r²SCAN", "program": "dft", "energy_above_hull_meV_per_atom": 45, "magnetic_order": "none"}, "run_times": {"this_property": ["r²SCAN relaxation in a fixed cell for the elastic constants, 4 runs (9 atoms, 252 k-points, 4 steps): 6 to 29 s each on 16 vCPUs, summing to 50 s."]}}